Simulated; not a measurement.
{"formula": "CaCuAs2O7", "space_group": "P2_1/c", "property": "Raman spectrum", "method": {"name": "harmonic modes at Γ, from force constants by displacements in r²SCAN", "program": "The DFT code, with our own scripts for the modes and their symmetries", "known_error": "In our tests on 11 magnets with a gap, ten of them with a U, half of 62 measured Raman lines were met within 1.2%, and nine in ten within 3.8%."}, "notes": ["Only a few kinds of bond are examined in naming a mode's motion, so it may also stretch others.", "At third order the DFT code takes a magnet only in a GGA without a U, whose gap is usually far too narrow, and the response may then be several times too large.", "Scattering by magnons is left out.", "The remaining notes are on the crystal's structure and ground state.", "r²SCAN can choose the wrong magnetic order, or give one to a crystal that really has none."], "caution": "The crystal's structure or ground state is in some doubt; see the notes after the results.", "structure": {"cell": {"a": 7.224, "b": 8.934, "c": 9.268, "beta": 109.42}, "sites": [["Ca", "4e", 0.2487, 0.0659, 0.4428], ["Cu", "4e", 0.2158, 0.0516, 0.8186], ["As", "4e", 0.0221, 0.6992, 0.4554], ["As", "4e", 0.4193, 0.7389, 0.7353], ["O", "4e", 0.0048, 0.5886, 0.3052], ["O", "4e", 0.0103, 0.6196, 0.915], ["O", "4e", 0.1532, 0.1781, 0.9645], ["O", "4e", 0.249, 0.6406, 0.5827], ["O", "4e", 0.3487, 0.5809, 0.2166], ["O", "4e", 0.3672, 0.2294, 0.7995], ["O", "4e", 0.4259, 0.644, 0.8916]], "relaxed_in": "r²SCAN", "starting_structure": "a measured one from the Crystallography Open Database"}, "values": {"lines_allowed_by_symmetry": 66, "strongest_line_cm-1": null, "strongest_line_percent_of_area": null, "strongest_line_efficiency_1e-9_per_cm_per_sr": null, "total_efficiency_1e-9_per_cm_per_sr": null, "lines": [{"frequency_cm-1": 68, "symmetry": "Ag", "kinetic_energy_and_motion": "As 48%, O 32%, Ca 16%; shifts As₂O₇ groups"}, {"frequency_cm-1": 76, "symmetry": "Bg", "kinetic_energy_and_motion": "O 43%, As 31%, Cu 16%"}, {"frequency_cm-1": 94, "symmetry": "Bg", "kinetic_energy_and_motion": "As 46%, O 24%, Ca 17%; shifts As₂O₇ groups"}, {"frequency_cm-1": 95, "symmetry": "Ag", "kinetic_energy_and_motion": "O 46%, Cu 37%, As 16%"}, {"frequency_cm-1": 102, "symmetry": "Ag", "kinetic_energy_and_motion": "As 40%, O 38%, Cu 17%"}, {"frequency_cm-1": 112, "symmetry": "Ag", "kinetic_energy_and_motion": "O 66%"}, {"frequency_cm-1": 118, "symmetry": "Ag", "kinetic_energy_and_motion": "Cu 36%, O 33%, As 30%"}, {"frequency_cm-1": 122, "symmetry": "Bg", "kinetic_energy_and_motion": "O 36%, As 23%, Cu 22%"}, {"frequency_cm-1": 127, "symmetry": "Bg", "kinetic_energy_and_motion": "Cu 35%, Ca 26%, As 25%"}, {"frequency_cm-1": 132, "symmetry": "Bg", "kinetic_energy_and_motion": "O 33%, As 30%, Cu 30%"}, {"frequency_cm-1": 135, "symmetry": "Ag", "kinetic_energy_and_motion": "Ca 57%, As 23%"}, {"frequency_cm-1": 145, "symmetry": "Bg", "kinetic_energy_and_motion": "O 45%, Cu 25%, As 15%"}, {"frequency_cm-1": 147, "symmetry": "Bg", "kinetic_energy_and_motion": "O 62%, As 22%"}, {"frequency_cm-1": 161, "symmetry": "Ag", "kinetic_energy_and_motion": "O 30%, As 28%, Cu 23%"}, {"frequency_cm-1": 165, "symmetry": "Bg", "kinetic_energy_and_motion": "O 40%, As 37%"}, {"frequency_cm-1": 167, "symmetry": "Ag", "kinetic_energy_and_motion": "O 53%, As 26%"}, {"frequency_cm-1": 178, "symmetry": "Ag", "kinetic_energy_and_motion": "O 37%, As 31%, Cu 16%"}, {"frequency_cm-1": 188, "symmetry": "Bg", "kinetic_energy_and_motion": "As 41%, O 35%, Ca 23%"}, {"frequency_cm-1": 188, "symmetry": "Ag", "kinetic_energy_and_motion": "O 58%, Cu 16%"}, {"frequency_cm-1": 194, "symmetry": "Bg", "kinetic_energy_and_motion": "O 66%"}, {"frequency_cm-1": 206, "symmetry": "Bg", "kinetic_energy_and_motion": "O 48%, Ca 34%"}, {"frequency_cm-1": 213, "symmetry": "Ag", "kinetic_energy_and_motion": "O 35%, Ca 34%, As 18%"}, {"frequency_cm-1": 218, "symmetry": "Ag", "kinetic_energy_and_motion": "O 55%, Ca 28%"}, {"frequency_cm-1": 222, "symmetry": "Bg", "kinetic_energy_and_motion": "O 51%, Cu 24%, Ca 19%"}, {"frequency_cm-1": 232, "symmetry": "Bg", "kinetic_energy_and_motion": "O 46%, Ca 27%, As 21%"}, {"frequency_cm-1": 243, "symmetry": "Ag", "kinetic_energy_and_motion": "O 48%, Cu 20%, As 17%"}, {"frequency_cm-1": 251, "symmetry": "Bg", "kinetic_energy_and_motion": "O 44%, Ca 41%"}, {"frequency_cm-1": 251, "symmetry": "Ag", "kinetic_energy_and_motion": "O 49%, Ca 31%"}, {"frequency_cm-1": 259, "symmetry": "Bg", "kinetic_energy_and_motion": "O 58%, Cu 17%; bends As₂O₇ groups"}, {"frequency_cm-1": 266, "symmetry": "Ag", "kinetic_energy_and_motion": "O 74%; bends As₂O₇ groups"}, {"frequency_cm-1": 281, "symmetry": "Bg", "kinetic_energy_and_motion": "O 80%; bends As₂O₇ groups"}, {"frequency_cm-1": 284, "symmetry": "Ag", "kinetic_energy_and_motion": "O 55%, As 22%"}, {"frequency_cm-1": 300, "symmetry": "Ag", "kinetic_energy_and_motion": "O 66%, As 21%; bends As₂O₇ groups"}, {"frequency_cm-1": 308, "symmetry": "Bg", "kinetic_energy_and_motion": "O 73%; bends As₂O₇ groups"}, {"frequency_cm-1": 316, "symmetry": "Ag", "kinetic_energy_and_motion": "O 72%; bends As₂O₇ groups"}, {"frequency_cm-1": 323, "symmetry": "Bg", "kinetic_energy_and_motion": "O 59%, As 27%; bends As₂O₇ groups"}, {"frequency_cm-1": 339, "symmetry": "Ag", "kinetic_energy_and_motion": "O 81%; bends As₂O₇ groups"}, {"frequency_cm-1": 346, "symmetry": "Bg", "kinetic_energy_and_motion": "O 82%, As 15%; bends As₂O₇ groups"}, {"frequency_cm-1": 361, "symmetry": "Ag", "kinetic_energy_and_motion": "O 71%, As 23%; bends As₂O₇ groups"}, {"frequency_cm-1": 362, "symmetry": "Bg", "kinetic_energy_and_motion": "O 64%, As 25%; bends As₂O₇ groups"}, {"frequency_cm-1": 387, "symmetry": "Ag", "kinetic_energy_and_motion": "O 83%; bends As₂O₇ groups"}, {"frequency_cm-1": 405, "symmetry": "Ag", "kinetic_energy_and_motion": "O 71%, As 27%; bends As₂O₇ groups"}, {"frequency_cm-1": 406, "symmetry": "Bg", "kinetic_energy_and_motion": "O 86%; bends As₂O₇ groups"}, {"frequency_cm-1": 408, "symmetry": "Bg", "kinetic_energy_and_motion": "O 80%; bends As₂O₇ groups"}, {"frequency_cm-1": 441, "symmetry": "Bg", "kinetic_energy_and_motion": "O 83%; bends As₂O₇ groups"}, {"frequency_cm-1": 447, "symmetry": "Ag", "kinetic_energy_and_motion": "O 87%; bends As₂O₇ groups"}, {"frequency_cm-1": 455, "symmetry": "Ag", "kinetic_energy_and_motion": "O 80%; bends As₂O₇ groups"}, {"frequency_cm-1": 462, "symmetry": "Bg", "kinetic_energy_and_motion": "O 88%; bends As₂O₇ groups"}, {"frequency_cm-1": 468, "symmetry": "Ag", "kinetic_energy_and_motion": "O 83%; bends As₂O₇ groups"}, {"frequency_cm-1": 499, "symmetry": "Bg", "kinetic_energy_and_motion": "O 82%; bends As₂O₇ groups"}, {"frequency_cm-1": 551, "symmetry": "Ag", "kinetic_energy_and_motion": "O 73%, As 26%; stretches As–O symmetrically"}, {"frequency_cm-1": 560, "symmetry": "Bg", "kinetic_energy_and_motion": "O 74%, As 25%; stretches As–O symmetrically"}, {"frequency_cm-1": 774, "symmetry": "Bg", "kinetic_energy_and_motion": "O 90%; stretches As–O"}, {"frequency_cm-1": 774, "symmetry": "Ag", "kinetic_energy_and_motion": "O 91%; stretches As–O"}, {"frequency_cm-1": 810, "symmetry": "Ag", "kinetic_energy_and_motion": "O 82%, As 18%; stretches As–O antisymmetrically"}, {"frequency_cm-1": 830, "symmetry": "Bg", "kinetic_energy_and_motion": "O 81%, As 19%; stretches As–O antisymmetrically"}, {"frequency_cm-1": 842, "symmetry": "Bg", "kinetic_energy_and_motion": "O 86%; stretches As–O"}, {"frequency_cm-1": 843, "symmetry": "Ag", "kinetic_energy_and_motion": "O 86%; stretches As–O"}, {"frequency_cm-1": 858, "symmetry": "Ag", "kinetic_energy_and_motion": "O 90%; stretches As–O"}, {"frequency_cm-1": 859, "symmetry": "Bg", "kinetic_energy_and_motion": "O 98%; stretches As–O"}, {"frequency_cm-1": 861, "symmetry": "Ag", "kinetic_energy_and_motion": "O 88%; stretches As–O"}, {"frequency_cm-1": 879, "symmetry": "Ag", "kinetic_energy_and_motion": "O 85%, As 15%; stretches As–O antisymmetrically"}, {"frequency_cm-1": 883, "symmetry": "Bg", "kinetic_energy_and_motion": "O 80%, As 20%; stretches As–O antisymmetrically"}, {"frequency_cm-1": 891, "symmetry": "Bg", "kinetic_energy_and_motion": "O 91%; stretches As–O"}, {"frequency_cm-1": 910, "symmetry": "Ag", "kinetic_energy_and_motion": "O 88%; stretches As–O"}, {"frequency_cm-1": 938, "symmetry": "Bg", "kinetic_energy_and_motion": "O 81%, As 19%; stretches As–O antisymmetrically"}], "optical_modes_by_where_symmetry_allows_them": {"Raman": "33Ag + 33Bg", "infrared": "32Au + 31Bu"}}, "ground_state": {"method": "r²SCAN", "program": "dft", "energy_above_hull_meV_per_atom": 18, "magnetic_order": "antiferromagnetic"}, "notes_on_the_results": {"notes": ["The run for the Raman lines' strengths gave no result.", "A separate calculation of its harmonic spectrum, by frozen waves, found no imaginary mode at its own wavevectors.", "The remaining notes are on the crystal's structure and ground state.", "Without a U, the gap in r²SCAN of a compound with moments on an open d shell can be several times too narrow."]}, "run_times": {"this_property": ["r²SCAN finite-difference Γ-point phonons with their ground state (44 atoms, 24 k-points, spin-polarised): 37 min on 16 vCPUs (AMD EPYC).", "PBEsol single point (44 atoms, 20 k-points, spin-polarised): 25 s on 16 vCPUs (Intel Xeon).", "PBEsol DFPT Raman tensors and χ⁽²⁾ with their ground state, stopped by an error (44 atoms, 36 k-points, spin-polarised): 63 min on 16 vCPUs (Intel Xeon).", "Together these used 27 vCPU-hours."]}}